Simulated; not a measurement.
{"formula": "BaTiO3", "space_group": "R3m", "property": "point defect", "of": {"defect": "Co on Ti's site"}, "method": {"name": "HSE06 supercell at one k-point, with the atoms relaxed from where r²SCAN left them after a search in PBEsol, and corrected for its size", "program": "VASP 6.6.1, with our DFT code for the band gap and the permittivities, and pydefect 0.10.1 for the correction", "known_error": "Twelve levels of V to Ni in five semiconductors, none an oxide or halide, lay 0.2 eV too near the valence band on average and up to 0.75; those tests had no relaxation in the hybrid. This method failed a later check on 3d metals on a host atom's site, though it would have passed without the cases in Ge. It missed 10 of 29 measured levels, and we allowed at most a fifth. With each missed one put at a band edge, it was off by 22% of the gap on average, and a guess of mid-gap by 22%. That leaves out 16 more, which it hadn't settled or hadn't been run for. Of the 14 in hosts other than Ge it missed 1, and was off by 9%, against that guess's 22%."}, "notes": ["Charges from +3 to −3 were calculated, in a supercell of 60 atoms whose images lie 9.8 Å apart. There, at one mean-value k-point, away from Γ, VASP relaxed 50 defect structures with PBEsol, and then, with r²SCAN, the best at each charge that the defect held. A relaxation stops, often at its first step in the second functional, once it is predicted to gain under 4 meV more in the first or 8 meV in the second, and that gain is counted. One that runs out of steps may have up to 50 meV left. The size correction (after Kumagai and Oba) uses a static permittivity of 24 to 46 by axis.", "The remaining notes are on the crystal's structure and ground state.", "The gap in r²SCAN is typically 20 to 30% too narrow, by our tests."], "caution": "Some of these results are doubtful; see the notes after them.", "values": {"stable_charges": null, "transition_levels": null}, "structure": {"cell": {"a": 5.68, "c": 6.994}, "sites": [["Ba", "3a", 0, 0, 0], ["Ti", "3a", 0, 0, 0.4865], ["O", "9b", 0.1635, 0.8365, 0.3496]], "relaxed_in": "r²SCAN", "starting_structure": "a measured one from the Crystallography Open Database"}, "ground_state": {"method": "r²SCAN", "program": "our DFT code", "energy_above_hull_meV_per_atom": 0, "magnetic_order": "none"}, "notes_on_the_results": {"notes": ["VASP then relaxed the perfect cell and eight of the defect's structures in HSE06, on the same lattice. The perfect cell's atoms moved by up to 0.03 Å, which gained 0.14 eV, and the defect's structures were given the same moves beforehand. The valence-band top is the perfect cell's highest level, moved by r²SCAN's step from its k-point to the true top. The gap of 4.20 eV is HSE06's by our DFT code on r²SCAN's structure, plus the 0.24 eV by which relaxing widened it at the cell's k-point.", "With r²SCAN, VASP also ran the states that are stable or nearly so in a larger supercell, of 130 atoms whose images lie 12.7 Å apart, but not every run there finished and came to rest. So they all keep the first cell's energies.", "Its levels in HSE06 aren't settled, since not every run finished soundly.", "Counting from the valence-band top, the study from r²SCAN's energies, in HSE06's gap of 3.96 eV on r²SCAN's structure, has (+2/+1) at 0.90 eV; (+1/0) at 1.00 eV; (0/−1) at 1.25 eV; (−1/−2) at 1.83 eV; (−2/−3) at 3.41 eV.", "These further numbers aren't settled. A state at a charge of −3 isn't counted, since some of the charge is in a band. If it is counted, then by HSE06's own states, at +3, 0, −1, −2 and −3, (+3/0) lies 0.54 eV above the valence-band top, (0/−1) lies 0.65 eV above the valence-band top, (−1/−2) lies 1.42 eV above the valence-band top and (−2/−3) lies 0.20 eV below the conduction-band bottom. The energy of so spread an electron depends on the cell. At its one k-point, the perfect crystal's lowest empty level lies 0.00 eV above the conduction-band bottom, and the electron gains up to 0.17 eV by exchange with itself.", "This defect has settled charges or levels only in r²SCAN, so no other functional confirms them."]}, "run_times": {"this_property": ["Our DFT code, r²SCAN single point, 2 runs (5 atoms): 6 s (128 k-points) and 8 s (9×9×9 k-mesh) on 4 vCPUs (AMD EPYC).", "Our DFT code, HSE06 single point with band energies (5 atoms, 128 k-points, bands at 2 k-points): 14 s on 16 vCPUs (AMD EPYC).", "Our DFT code, r²SCAN single point with band energies (5 atoms, 250 k-points, bands at 4 k-points): 6 s on 4 vCPUs (AMD EPYC).", "Our DFT code, r²SCAN DFPT Γ-point phonons, permittivity and Born charges with their ground state (5 atoms, 128 k-points, further k-points of its own for the field's response): 19 s on 4 vCPUs (AMD EPYC).", "pydefect, finite-size charge corrections, 64 runs: 2 to 3 s each on 4 vCPUs, summing to 2.6 min.", "Its runs, timed or not, include those on the perfect crystal, and the semilocal search for the defect's structures."]}}